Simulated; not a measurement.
{"material": "YPd₃ on diamond(001)", "family": "contacts to diamond", "design": {"semiconductor": "diamond", "face": "(001)", "contact": "YPd3", "termination": null}, "name": "YPd₃ on diamond(001)", "semiconductor": "diamond", "semiconductor_face": "(001)", "contact": "YPd3", "contact_structure": "relaxed from COD 1522384", "contact_space_group": "Pm-3m", "spin": "none, so any magnetic order is left out", "terminating_element": null, "segregated_element": null, "method": "Periodic cells of alternating semiconductor and contact, each with two interfaces and its own orientation of the contact, which takes the strain. The learned potential PET-MAD chose each cell's endings and arrangement. Our DFT code then relaxed all but the semiconductor's middle in r²SCAN (PAW, 480 eV). A barrier joins r²SCAN's Fermi level to the bulk's HSE06 band edges through the electrostatic potential in that middle, with spin–orbit coupling in the valence edge. It and the interface energy are means of the cell's two interfaces. The interface energy is against the bulk semiconductor and the strained contact, whose strain energy is the learned potential's, at the chemical potentials given, which are in the middle of any range that is left free, and against the pure element for any added atoms. That with no reservoir has each cell at the potentials that favour it least, of those that the two crystals allow. A relaxation has settled once its forces are under 0.12 eV/Å and the next step promises under 0.03 eV, or once they are under 0.35 eV/Å and two steps have gained under 0.03 eV.", "check_against_measurements": {"summary": "This method failed its comparison with measurements on such contacts. Against published hole barriers of 38 contacts on bare or terminated diamond, it was 0.62 eV off (root mean square), and 0.31 eV too high on average. The difference between two contacts or terminations was 0.66 eV off, which ties with the 0.67 eV of predicting none. Compounds and interface energies are unchecked. That comparison came before terminated faces were made to keep their order, and a rerun of most of those cases was no better. The calculated gap is 5.30 eV, against a measured 5.47 (as quoted by Baumann and Nemanich, Journal of Applied Physics 83, 2072, 1998). So these values are this method's, and aren't known to be a real contact's.", "properties": {}}, "notes": ["with one cell, the barrier is that of the arrangement found, and another search could give a different one", "every interface is clean and at 0 K; the search lets the outer 3 to 4 Å of each crystal mix, which for a reactive metal can take up most or all of the contact, as that may be only 11 Å thick", "the search is short and can miss the lowest arrangement, and the barriers have no image lowering or band bending", "the k-mesh is shifted to leave out the zone's centre, so states at a band's very edge aren't sampled; a negative barrier means that the Fermi level lies in the band, and its size is rough", "VASP supplied the band edges' small steps from the k-mesh to the true extrema, and the spin–orbit shift"], "electron_barrier_eV": 3.95, "hole_barrier_eV": 1.34, "hse06_band_gap_eV": 5.3, "interface_energy_J_per_m2": 4.12, "interface_energy_with_no_reservoir_J_per_m2": 4.73, "values_are": "means over the cells", "cells_without_a_result": 0, "barrier_standard_error_eV": 0.14, "barrier_standard_error_is": "from the 0.14 eV by which such a contact's cells usually scatter", "chemical_potentials_against_the_elements_eV": {"C": 0.0, "Y": -1.81, "Pd": -0.6}, "cells": [{"contact_face": "(100)", "contact_strains_percent": [-2.8, -2.8], "area_angstrom2": 31.7, "formula": "C108Pd20Y8", "electron_barrier_eV": 3.95, "hole_barrier_eV": 1.34, "interface_energy_J_per_m2": 4.12, "k_mesh": [6, 6, 1], "largest_force_eV_per_angstrom": 0.326, "relaxation_settled": true, "thickest_mixed_layer_angstrom": 0.0, "contact_atoms": 28, "contact_atoms_over_3.6_angstrom_from_the_semiconductors": 20, "structure_from_the_learned_potential": {"lattice_angstrom": [[2.518, 5.035, 0.0], [-5.035, 2.518, 0.0], [-2.515, 1.238, 34.804]], "species": ["Pd", "Pd", "Pd", "Pd", "Pd", "Y", "Pd", "Y", "C", "C", "C", "C", "C", "C", "C", "C", "C", "C", "C", "C", "C", "C", "C", "C", "C", "C", "C", "C", "C", "C", "C", "C", "C", "C", "C", "C", "C", "C", "C", "C", "C", "C", "C", "C", "C", "C", "C", "C", "C", "C", "C", "C", "C", "C", "C", "C", "C", "C", "C", "C", "C", "C", "C", "C", "C", "C", "C", "C", "C", "C", "C", "C", "C", "C", "C", "C", "C", "C", "C", "C", "C", "C", "C", "C", "C", "C", "C", "C", "C", "C", "C", "C", "C", "C", "C", "C", "C", "C", "C", "C", "C", "C", "C", "C", "C", "C", "C", "C", "C", "C", "C", "C", "C", "C", "C", "C", "Y", "Pd", "Y", "Pd", "Pd", "Pd", "Pd", "Pd", "Y", "Y", "Pd", "Pd", "Pd", "Pd", "Pd", "Pd", "Y", "Y", "Pd", "Pd"], "cartesian_positions_angstrom": [[-4.376, 3.2, -13.629], [-1.922, 1.94, -13.629], [-0.662, 4.383, -13.629], [-3.117, 5.645, -13.63], [-1.265, 6.3, -11.672], [1.261, 5.056, -11.669], [0.0, 2.542, -11.585], [-2.523, 3.778, -11.096], [-0.054, 5.895, -9.736], [-2.457, 6.702, -9.735], [-0.074, 4.161, -9.714], [0.078, 0.875, -9.709], [-1.265, 1.192, -8.945], [1.27, 3.847, -8.948], [-1.256, 6.296, -8.876], [-1.221, 3.84, -8.86], [-3.814, 3.711, -8.854], [1.252, 2.514, -8.088], [-1.253, 2.523, -8.089], [-3.698, 2.508, -7.976], [-1.334, 5.046, -7.981], [1.263, 5.036, -7.96], [-0.001, 2.523, -7.154], [-2.55, 5.034, -7.116], [-2.482, 2.518, -7.114], [-2.505, 7.544, -7.096], [-0.01, 5.051, -7.101], [-0.007, 3.781, -6.24], [0.009, 1.264, -6.238], [-2.519, 3.776, -6.226], [-2.502, 1.265, -6.215], [-2.527, 6.289, -6.223], [-3.776, 3.775, -5.337], [-1.248, 1.264, -5.332], [1.254, 3.771, -5.341], [-1.259, 6.294, -5.337], [-1.259, 3.778, -5.343], [1.258, 5.032, -4.453], [-3.777, 5.034, -4.448], [-3.78, 2.516, -4.448], [-1.255, 5.035, -4.452], [-1.259, 2.524, -4.446], [0.0, 5.036, -3.561], [-2.518, 2.518, -3.561], [-2.518, 5.036, -3.561], [0.0, 0.0, -3.561], [0.0, 2.518, -3.561], [0.0, 6.294, -2.67], [-2.518, 3.777, -2.67], [-2.518, 6.294, -2.67], [0.0, 1.259, -2.67], [0.0, 3.777, -2.67], [1.259, 3.777, -1.78], [-1.259, 1.259, -1.78], [-1.259, 3.777, -1.78], [-1.259, 6.294, -1.78], [-3.777, 3.777, -1.78], [1.259, 5.036, -0.89], [-1.259, 2.518, -0.89], [-1.259, 5.036, -0.89], [-3.777, 2.518, -0.89], [1.259, 2.518, -0.89], [-2.518, 5.036, 0.0], [0.0, 0.0, 0.0], [0.0, 2.518, 0.0], [0.0, 5.036, 0.0], [-2.518, 2.518, 0.0], [-2.518, 6.294, 0.89], [0.0, 1.259, 0.89], [0.0, 3.777, 0.89], [-2.518, 1.259, 0.89], [-2.518, 3.777, 0.89], [-1.259, 3.777, 1.78], [-1.259, 6.294, 1.78], [-3.777, 3.777, 1.78], [1.259, 3.777, 1.78], [-1.259, 1.259, 1.78], [-1.259, 5.036, 2.67], [-3.777, 2.518, 2.67], [1.259, 2.518, 2.67], [1.259, 5.036, 2.67], [-1.259, 2.518, 2.67], [0.0, 2.518, 3.561], [0.0, 5.036, 3.561], [-2.518, 2.518, 3.561], [-2.518, 5.036, 3.561], [0.0, 0.0, 3.561], [-2.517, 3.778, 4.447], [-2.516, 1.26, 4.452], [-2.52, 6.293, 4.453], [-0.011, 1.259, 4.45], [0.004, 3.777, 4.449], [-3.79, 3.77, 5.328], [-1.248, 3.778, 5.333], [-1.259, 6.288, 5.335], [1.263, 3.78, 5.348], [-1.268, 1.256, 5.353], [-3.763, 5.024, 6.204], [-1.274, 2.527, 6.209], [-1.233, 5.032, 6.227], [-3.813, 2.515, 6.218], [1.259, 5.035, 6.268], [-0.001, 2.506, 7.063], [-2.444, 5.015, 7.093], [-2.602, 2.52, 7.082], [-2.521, 7.538, 7.196], [0.002, 5.038, 7.196], [-2.478, 1.319, 7.966], [-2.56, 6.223, 7.967], [-2.521, 3.763, 7.987], [0.008, 1.317, 8.052], [-0.01, 3.701, 8.048], [-1.334, 1.636, 8.821], [1.332, 3.384, 8.822], [-3.722, 4.173, 8.844], [-1.315, 3.371, 8.844], [-1.262, 6.282, 10.207], [1.258, 5.039, 10.709], [-0.002, 2.521, 10.778], [-2.526, 3.771, 10.79], [-4.376, 3.11, 12.743], [-1.922, 1.846, 12.745], [-0.664, 4.438, 12.745], [-3.118, 5.7, 12.746], [-1.26, 6.29, 14.89], [-0.002, 2.513, 14.834], [-2.521, 3.775, 14.857], [1.257, 5.033, 14.856], [-4.407, 3.144, 16.96], [-0.63, 4.403, 16.96], [-1.889, 1.885, 16.96], [-3.148, 5.661, 16.96], [-1.259, 6.288, 19.087], [0.0, 2.512, 19.031], [-2.519, 3.772, 19.066], [1.258, 5.032, 19.064]]}, "structure_relaxed_in_r2scan": {"lattice_angstrom": [[2.518, 5.035, 0.0], [-5.035, 2.518, 0.0], [-2.513, 1.251, 34.761]], "species": ["Pd", "Pd", "Pd", "Pd", "Pd", "Y", "Pd", "Y", "C", "C", "C", "C", "C", "C", "C", "C", "C", "C", "C", "C", "C", "C", "C", "C", "C", "C", "C", "C", "C", "C", "C", "C", "C", "C", "C", "C", "C", "C", "C", "C", "C", "C", "C", "C", "C", "C", "C", "C", "C", "C", "C", "C", "C", "C", "C", "C", "C", "C", "C", "C", "C", "C", "C", "C", "C", "C", "C", "C", "C", "C", "C", "C", "C", "C", "C", "C", "C", "C", "C", "C", "C", "C", "C", "C", "C", "C", "C", "C", "C", "C", "C", "C", "C", "C", "C", "C", "C", "C", "C", "C", "C", "C", "C", "C", "C", "C", "C", "C", "C", "C", "C", "C", "C", "C", "C", "C", "Y", "Pd", "Y", "Pd", "Pd", "Pd", "Pd", "Pd", "Y", "Y", "Pd", "Pd", "Pd", "Pd", "Pd", "Pd", "Y", "Y", "Pd", "Pd"], "cartesian_positions_angstrom": [[-4.386, 3.203, -13.623], [-1.928, 1.921, -13.609], [-0.653, 4.371, -13.624], [-3.111, 5.653, -13.61], [-1.26, 6.301, -11.622], [1.259, 5.046, -11.687], [-0.003, 2.532, -11.554], [-2.523, 3.785, -11.314], [-0.045, 5.908, -9.736], [-2.473, 6.685, -9.735], [-0.089, 4.179, -9.732], [0.088, 0.86, -9.73], [-1.252, 1.195, -8.946], [1.25, 3.838, -8.95], [-1.26, 6.294, -8.88], [-1.224, 3.849, -8.856], [-3.812, 3.709, -8.857], [1.251, 2.513, -8.09], [-1.251, 2.524, -8.093], [-3.697, 2.501, -7.981], [-1.338, 5.055, -7.978], [1.259, 5.032, -7.973], [-0.0, 2.516, -7.164], [-2.552, 5.038, -7.118], [-2.483, 2.514, -7.118], [-2.505, 7.544, -7.105], [-0.011, 5.043, -7.106], [-0.012, 3.774, -6.244], [0.008, 1.26, -6.242], [-2.52, 3.777, -6.23], [-2.508, 1.26, -6.224], [-2.524, 6.291, -6.222], [-3.777, 3.776, -5.34], [-1.252, 1.259, -5.342], [1.251, 3.778, -5.345], [-1.256, 6.294, -5.336], [-1.263, 3.778, -5.342], [1.259, 5.036, -4.452], [-3.776, 5.038, -4.454], [-3.779, 2.517, -4.45], [-1.257, 5.036, -4.45], [-1.258, 2.517, -4.453], [0.0, 5.036, -3.561], [-2.518, 2.518, -3.561], [-2.518, 5.036, -3.561], [0.0, 0.0, -3.561], [0.0, 2.518, -3.561], [0.0, 6.294, -2.67], [-2.518, 3.777, -2.67], [-2.518, 6.294, -2.67], [0.0, 1.259, -2.67], [0.0, 3.777, -2.67], [1.259, 3.777, -1.78], [-1.259, 1.259, -1.78], [-1.259, 3.777, -1.78], [-1.259, 6.294, -1.78], [-3.777, 3.777, -1.78], [1.259, 5.036, -0.89], [-1.259, 2.518, -0.89], [-1.259, 5.036, -0.89], [-3.777, 2.518, -0.89], [1.259, 2.518, -0.89], [-2.518, 5.036, 0.0], [0.0, 0.0, 0.0], [0.0, 2.518, 0.0], [0.0, 5.036, 0.0], [-2.518, 2.518, 0.0], [-2.518, 6.294, 0.89], [0.0, 1.259, 0.89], [0.0, 3.777, 0.89], [-2.518, 1.259, 0.89], [-2.518, 3.777, 0.89], [-1.259, 3.777, 1.78], [-1.259, 6.294, 1.78], [-3.777, 3.777, 1.78], [1.259, 3.777, 1.78], [-1.259, 1.259, 1.78], [-1.259, 5.036, 2.67], [-3.777, 2.518, 2.67], [1.259, 2.518, 2.67], [1.259, 5.036, 2.67], [-1.259, 2.518, 2.67], [0.0, 2.518, 3.561], [0.0, 5.036, 3.561], [-2.518, 2.518, 3.561], [-2.518, 5.036, 3.561], [0.0, 0.0, 3.561], [-2.517, 3.776, 4.445], [-2.509, 1.259, 4.451], [-2.511, 6.294, 4.455], [-0.007, 1.259, 4.447], [0.007, 3.776, 4.45], [-3.787, 3.776, 5.329], [-1.249, 3.777, 5.331], [-1.25, 6.294, 5.34], [1.268, 3.783, 5.35], [-1.262, 1.259, 5.355], [-3.763, 5.029, 6.207], [-1.273, 2.528, 6.214], [-1.222, 5.03, 6.224], [-3.804, 2.524, 6.224], [1.266, 5.037, 6.273], [0.001, 2.523, 7.074], [-2.437, 5.026, 7.084], [-2.595, 2.53, 7.092], [-2.518, 7.553, 7.2], [0.012, 5.04, 7.197], [-2.475, 1.325, 7.971], [-2.549, 6.229, 7.968], [-2.516, 3.78, 7.981], [0.006, 1.331, 8.055], [0.003, 3.713, 8.059], [-1.336, 1.657, 8.84], [1.347, 3.387, 8.84], [-3.721, 4.175, 8.848], [-1.31, 3.387, 8.847], [-1.255, 6.297, 10.426], [1.263, 5.038, 10.665], [0.003, 2.521, 10.798], [-2.515, 3.78, 10.734], [-4.365, 3.128, 12.721], [-1.907, 1.845, 12.735], [-0.664, 4.431, 12.721], [-3.122, 5.713, 12.735], [-1.256, 6.297, 14.879], [0.003, 2.52, 14.834], [-2.515, 3.779, 14.816], [1.262, 5.038, 14.827], [-4.403, 3.15, 16.937], [-0.626, 4.409, 16.936], [-1.885, 1.891, 16.937], [-3.144, 5.667, 16.936], [-1.256, 6.297, 19.039], [0.003, 2.52, 18.994], [-2.515, 3.779, 19.046], [1.262, 5.038, 19.057]]}}], "notes_on_the_results": {"notes": ["the search could add or remove atoms at the chemical potentials given, as if from a reservoir, and the interface energy includes what that gained; had the two crystals been their only source, with pure elements left over, the same cells would give 4.73 J/m², or less if those elements reacted in turn"]}, "run_times": ["structure search with the learned potential PET-MAD (136 atoms): 879 s on 16 vCPUs (AMD EPYC).", "r²SCAN relaxation in our DFT code (136 atoms): 200 s on 16 vCPUs (AMD EPYC).", "r²SCAN single point in our DFT code (136 atoms): 409 s on 16 vCPUs (Intel Xeon)."]}